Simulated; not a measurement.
{"molecule": "P(O)H2", "what": "The cross section and rate for the ionisation of dihydridooxophosphorus by electrons, with its polarisability, in the gas", "formula": "H2OP", "about": "Each species is calculated as one molecule in vacuum, in its lowest form found. Molecules are chosen to fill series, and some have never been made.", "series": ["The ions of M(O)H2, in the gas", "The ions of P(O)X2, in the gas", "The ions of P(O)Hₙ, in the gas"], "method": {"structure": "The lowest form found of the neutral, a doublet, from starts that the learned potential OrbMol-v2 proposed. It was relaxed in ωB97X-D3(BJ), in PySCF.", "cross_section": "The binary-encounter-Bethe (BEB) model of Kim and Rudd (Phys. Rev. A 50, 3954), a formula with no fitted constant, on the binding and kinetic energies of Hartree–Fock orbitals from PySCF 2.15.1. Those are in def2-TZVP. The level with the largest share (95%) of the orbital that ωB97X-D3(BJ)'s ion lacks is moved to ωB97M-V's vertical ionisation energy, as is any that lies above that, and the others keep Hartree–Fock's energies, which are often too deep. The rates depend strongly on those levels, so they're rougher than the peak. It's the total over all the ions that a collision gives, but leaves out excitation followed by autoionisation. Orbitals of like energies are listed together. Atoms beyond Ne have that basis uncontracted, and SBKJC core potentials, after Huo and Kim (Chem. Phys. Lett. 319, 576). Ionisation from those cores is left out.", "on_G₀W₀'s_levels": "The same sum, on ωB97X-D3(BJ)'s orbitals in that basis, with their binding energies from PySCF's G₀W₀ (density-fitted, by analytic continuation), and with no level moved. Each estimates a band of the photoelectron spectrum, without spin–orbit coupling, though beyond about 20 eV a real band often breaks up into satellites. Levels that DFT puts deeper than 40 eV only keep DFT's energies, and are marked so. A level's make-up is Löwdin's, in the free atoms' orbitals. Each spin has levels of its own, which only roughly stand for the ion's multiplets.", "dipole_and_polarisability": "ωB97M-V without its VV10 term, in PySCF, with all electrons in x2c-TZVPPall and diffuse functions. The polarisability is the electronic part alone, from the dipole in small static fields."}, "checks_against_measurements": ["On 13 measured peak cross sections of main-group molecules (etchants, CO2 and halides of Si, Ga, Ge and Sn), BEB on Hartree–Fock's levels is off by a mean of 1.54 Å² (20.6%), and it misses the limits that were set beforehand (20% in values, 50% in their differences, and 85% of those with the right sign). Its mean signed error is -9.8%, and its largest is 3.71 Å². Its differences between related molecules are 38% off, and 10 of the 11 that are clearly not zero have the right sign. On those 13, BEB on G₀W₀'s levels is off by 22.7%, and misses the limits too. On 7 more (alcohols, oxides of nitrogen and C2H2), which are too few to judge, the two are off by 12.5% and 20.6%, or 16.1% and 19.5% with a rough value for SiMe4.", "The rates, and the cross sections away from the peak, aren't checked.", "On 240 measured photoelectron bands up to 20 eV, of 50 small closed-shell molecules with no metal (matched in order), G₀W₀ is off by a mean of 0.24 eV (1.6%) and at most 1.0 eV, which passes the limit of 3% that was set beforehand. On 58 measured first bands of closed shells, many with heavy atoms, G₀W₀ is off by a mean of 0.15 eV (1.3%) and at most 0.5 eV, which passes the limit of 3% that was set beforehand. Radicals' aren't checked.", "On 16 measured polarisabilities (of hydrides, halides, three metallocenes and OsO4), ωB97M-V is off by a mean of 0.31 Å³ (3.6%), which passes the limit of 6% that was set beforehand, as do its trends. It had no case like this one, so this counts as unchecked."], "vertical_ionisation_energy_eV": {"ωB97M-V": 9.75, "PBE0-D3(BJ)": 9.95, "r²SCAN-D4": 9.94, "B2GP-PLYP-D3(BJ)": 9.72, "CCSD(T)": 9.63}, "Hartree–Fock_orbitals_[binding_eV,kinetic_eV,electrons]": [[10.8, 29.5, 1, "moved to the ionisation energy"], [12.0, 36.5, 1], [12.5, 48.4, 1], [13.1, 49.7, 1], [15.6, 52.4, 2], [16.4, 24.9, 1], [16.8, 25.8, 1], [16.8, 51.3, 1], [21.8, 22.5, 1], [23.2, 20.6, 1], [35.2, 65.6, 1], [36.7, 70.6, 1], [559.2, 794.6, 2]], "BEB_cross_section_Å²": {"10 eV": 0.0175, "12 eV": 0.169, "15 eV": 0.619, "20 eV": 1.65, "30 eV": 3.33, "50 eV": 4.77, "70 eV": 5.13, "100 eV": 5.05, "200 eV": 4.08, "500 eV": 2.42, "1000 eV": 1.47}, "its_peak": {"eV": 78, "Å²": 5.15}, "BEB_rate_coefficient_for_Maxwellian_electrons_m³_per_s": {"kT = 2 eV": {"value": 1e-16, "with_the_methods'_highest_and_lowest_ionisation_energies": [9.6e-17, 1.1e-16]}, "kT = 3 eV": {"value": 8.8e-16, "with_the_methods'_highest_and_lowest_ionisation_energies": [8.4e-16, 9.1e-16]}, "kT = 5 eV": {"value": 6e-15, "with_the_methods'_highest_and_lowest_ionisation_energies": [5.9e-15, 6.1e-15]}, "kT = 10 eV": {"value": 3.3e-14, "with_the_methods'_highest_and_lowest_ionisation_energies": [3.3e-14, 3.3e-14]}}, "on_G₀W₀'s_levels": {"G₀W₀_levels_[binding_eV,kinetic_eV,electrons,make-up]": [[9.9, 35.2, 1, "45% P 3p, 33% O 2p"], [11.5, 52.0, 1, "75% O 2p, 22% H 1s"], [11.9, 53.0, 1, "76% O 2p, 21% H 1s"], [12.4, 40.8, 1, "62% O 2p, 33% P 3p"], [13.8, 50.0, 1, "70% O 2p, 23% P 3p"], [14.3, 53.9, 1, "67% O 2p"], [14.9, 50.1, 1, "64% O 2p"], [15.7, 22.1, 2, "44% P 3p, 36% H 1s"], [20.2, 22.5, 1, "38% P 3s, 32% H 1s"], [20.9, 21.8, 1, "42% P 3s, 31% H 1s"], [30.3, 66.0, 1, "67% O 2s"], [31.0, 68.1, 1, "69% O 2s"], [522.7, 793.9, 2, "100% O 1s", "DFT's"]], "BEB_cross_section_Å²": {"10 eV": 0.00628, "12 eV": 0.157, "15 eV": 0.681, "20 eV": 1.9, "30 eV": 3.74, "50 eV": 5.29, "70 eV": 5.65, "100 eV": 5.54, "200 eV": 4.44, "500 eV": 2.63, "1000 eV": 1.6}, "its_peak": {"eV": 76, "Å²": 5.66}, "BEB_rate_coefficient_for_Maxwellian_electrons_m³_per_s": {"kT = 2 eV": 1.1e-16, "kT = 3 eV": 9.7e-16, "kT = 5 eV": 6.8e-15, "kT = 10 eV": 3.7e-14}, "agreement": "Its first level, at 9.90 eV, is 1% above ωB97M-V's vertical ionisation energy. Its peak is 10% above that on Hartree–Fock's levels, and its rate at kT = 3 eV is 10% above theirs."}, "in_ωB97M-V": {"dipole_moment_D": 2.99, "mean_polarisability_Å³": 4.59}, "atoms_in_ωB97X-D3(BJ)_Å": "P 0.000 0.000 0.000; O 1.099 -0.772 -0.650; H 0.266 1.386 0.136; H -0.273 -0.392 1.335", "run_times": ["ωB97X-D3(BJ) relaxations of a neutral species, with its vibrations, and its single points in four functionals and with spin–orbit coupling, and its ions at that structure, its Hartree–Fock orbitals and its dipole in small fields, in PySCF (4 atoms): 58 s on 4 vCPUs (Intel Xeon).", "ωB97X-D3(BJ) single points of a neutral and its cation, with the neutral's Hartree–Fock orbitals and G0W0 levels, in PySCF (4 atoms): 15 s on 4 vCPUs (AMD EPYC)."]}